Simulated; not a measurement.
{"formula": "MnSiN2", "space_group": "Pna2_1", "property": "spontaneous polarisation and its reversal", "method": {"name": "r²SCAN, by the Berry phase along a path from a relaxed non-polar structure, at 0 K", "program": "The DFT code, with our own scripts for that structure, the path, the branch and the barrier", "known_error": "No measurement tests this route's polarisation, but those of 22 ferroelectric phases were typically 28% from the measured ones in our tests."}, "notes": ["The polarisation by this route is the change from the reference, a non-polar structure halfway to the reversed crystal, on the one branch that the Berry phase follows over 7 points of a path from there to the crystal, which are interpolated and not relaxed. It is the charge that this route carries, and one that moves other atoms, or turns whole molecules, can give another size or the opposite sign.", "The reference was relaxed with its symmetry held, and is given with its own axes, origin and order of sites.", "The shifts of the crystal's sites run from the reference to the crystal, and are measured from the mean of the N atoms.", "The reference is the top of the path. Another route could be easier.", "The ideal field comes from the path's steepest slope of the energy against the polarisation, with the whole crystal turning over at once. Real crystals switch at far lower fields, by moving the walls between domains, if they don't break down first.", "Of six far references that were found, DFT was given only the two that a learned potential, PET-OMat, chose after relaxing each itself. No value here is the potential's.", "The remaining notes are on the crystal's structure and ground state.", "A real form can lie above another if it is made at high pressure or temperature. DFT can also misrank two forms, as r²SCAN puts rutile above anatase, and hcp Co above bcc.", "r²SCAN can choose the wrong magnetic order, or give one to a crystal that really has none."], "caution": "Some of these results are doubtful; see the notes after them.", "structure": {"cell": {"a": 5.234, "b": 6.446, "c": 5.074}, "sites": [["Mn", "4a", 0.077, 0.1252, 0], ["Si", "4a", 0.0692, 0.6249, 0.0028], ["N", "4a", 0.0511, 0.5926, 0.3441], ["N", "4a", 0.1112, 0.1579, 0.413]], "relaxed_in": "r²SCAN", "starting_structure": "a measured one from the Crystallography Open Database"}, "values": {"spontaneous_polarisation_μC_per_cm2": null, "switching_barrier_upper_bound_meV_per_atom": 333, "polar_well_depth_upper_bound_meV_per_atom": null, "ideal_switching_field_upper_bound_MV_per_cm": 64.5, "polarisation_by_this_route_μC_per_cm2": 138, "its_components_along_the_axes_μC_per_cm2": {"c": 138}, "quanta_between_branches_μC_per_cm2": {"c": 47.5}, "shifts_along_the_polarisation_Å": {"Mn": 0.62, "Si": 0.63, "N1": -0.17, "N2": 0.17}, "reference_band_gap_eV": 1.37, "reference_energy_above_the_crystal_meV_per_atom": 333, "reference_structure": {"space_group": "Pnma", "cell": {"a": 5.463, "b": 4.366, "c": 6.885}, "sites": [["Mn", "4c", 0.0678, 0.25, 0.1126], ["Si", "4c", 0.0654, 0.25, 0.6284], ["N", "4c", 0.3838, 0.25, 0.6626], ["N", "4c", 0.4457, 0.25, 0.1002]]}}, "ground_state": {"method": "r²SCAN", "program": "dft", "energy_above_hull_meV_per_atom": 7, "magnetic_order": "antiferromagnetic"}, "notes_on_the_results": {"notes": ["The polarisation is given as this route's and not as the crystal's, since the route breaks covalent bonds of N and Si, and so doesn't show that a field could reverse the crystal.", "The path has a gap at every point that was calculated.", "Another reference, in space group Pnma, lies 372 meV per atom above the crystal. Its unrelaxed path's barrier is 372 meV per atom. By that route the polarisation would be 4.4 μC/cm² along −c, since other atoms end in other places, and so more or less charge is carried across the crystal.", "Another reference, in space group I4_1/amd, lies 619 meV per atom above the crystal. It gives no firm polarisation, since it came out with no gap, or one under 0.15 eV, which in a magnet may be a failing of the calculation. Followed across the little gap that is left, its path gives a polarisation of 138 μC/cm² along +c and a barrier of 619 meV per atom, which are too unsure to be given as values.", "The reference lies so high that it says little of how firmly the crystal is polar, and no depth is given for the polar well.", "The search went on to far references, which take a large shear, or a shift of over 1.2 Å for some atom or 0.56 Å as a root mean square. Their paths' values are printed only for comparison, since a real crystal may well not switch by so long a route.", "A far one, in space group C222_1, lies 238 meV per atom above the crystal. Its unrelaxed path's barrier is 539 meV per atom, and it carries 75.6 μC/cm².", "A far one, in space group P2/c, lies 639 meV per atom above the crystal. It gives no polarisation, since it came out with no gap, or one under 0.15 eV, which in a magnet may be a failing of the calculation.", "The remaining notes are on the crystal's structure and ground state.", "The crystal lies 7 meV per atom above another structure of this formula, one from our own calculations in space group I-42d.", "Without a U, the gap in r²SCAN of a compound with moments on an open d shell can be several times too narrow."]}, "run_times": {"this_property": ["r²SCAN relaxation, 10 runs (16 atoms, spin-polarised): from 9 s (72 k-points, 2 steps) to 26 s (72 k-points, 11 steps) on 16 vCPUs (AMD EPYC), summing to 3.0 min.", "r²SCAN single point, 4 runs (16 atoms, spin-polarised): from 11 s to 20 s (both of those: 200 k-points) on 16 vCPUs (AMD EPYC), summing to 62 s.", "r²SCAN single point (8 atoms, 600 k-points, spin-polarised): 17 s on 4 vCPUs (AMD EPYC).", "r²SCAN single point with band energies, 8 runs (spin-polarised): from 13 s (16 atoms, 200 k-points, bands at 11 k-points) to 26 s (16 atoms, 200 k-points, bands at 105 k-points) on 16 vCPUs (AMD EPYC), summing to 2.5 min.", "r²SCAN single point with band energies, 2 runs (8 atoms, 600 k-points, spin-polarised): 15 s (bands at 42 k-points) and 19 s (bands at 30 k-points) on 4 vCPUs (AMD EPYC).", "r²SCAN single point with Berry-phase polarisation, 42 runs (16 atoms, spin-polarised): from 28 s (144 k-points) to 69 s (210 k-points) on 16 vCPUs (AMD EPYC), summing to 34 min.", "r²SCAN single point with Berry-phase polarisation (16 atoms, 144 k-points, spin-polarised): 79 s on 4 vCPUs (AMD EPYC).", "The learned potential PET-OMat, screening of polarisation-switching paths (16 atoms, 6 paths): 25 s on 4 vCPUs (AMD EPYC).", "Together these used 11 vCPU-hours."]}}